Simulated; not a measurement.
{"formula": "Sm2S3", "space_group": "Pnma", "property": "large polarons", "method": {"name": "r²SCAN, by Fröhlich's model and Feynman's solution of it, from the band masses, the Born charges and the vibrations at Γ", "program": "our DFT code", "known_error": "In our tests on six simple semiconductors and halides, the electrons' coupling lay within 20% of the value that follows from measurements in five (listed by Devreese, arXiv:cond-mat/0004497) and was half of it in CuCl (whose measured phonon we took from memory), and holes, edges of d or f bands and compounds of Pb, Bi or Po weren't tested; none of those tests used our PAW files with 4f in the core."}, "notes": ["With 4f held in the core, the band edges are those of the other electrons, and the real crystal may have a 4f level between them.", "Masses are in electron masses, at the polar phonons' energy from each band edge, and α is the Fröhlich coupling. The model leaves out short-range forces, which can trap a carrier whatever its α.", "Here k is in the reciprocal vectors of the cell that is given.", "The remaining notes are on the crystal's structure and ground state.", "Sm is calculated as trivalent, with its 4f electrons held in the core, so their moment and levels are left out. Its PAW file is pslibrary's, regenerated with an added f projector that was set by agreement with VASP.", "Sm's empty 4f level may really lie below the conduction band, and narrow the gap."], "caution": "Some of these results are doubtful; see the notes after them.", "structure": {"cell": {"a": 7.426, "b": 3.986, "c": 15.479}, "sites": [["Sm", "4c", 0.143, 0.25, 0.2043], ["Sm", "4c", 0.2652, 0.25, 0.9565], ["S", "4c", 0.0099, 0.25, 0.3916], ["S", "4c", 0.1482, 0.25, 0.7813], ["S", "4c", 0.3749, 0.25, 0.5675]], "relaxed_in": "r²SCAN", "starting_structure": "a calculated one from the Materials Project"}, "values": {"electron_frohlich_coupling": 1.02, "electron_polaron_binding_meV": 37, "electron_polaron_mass_m_e": 0.46, "hole_frohlich_coupling": null, "hole_polaron_binding_meV": null, "hole_polaron_mass_m_e": null, "mean_longitudinal_polar_phonon_meV": 36}, "ground_state": {"method": "r²SCAN", "program": "our DFT code", "energy_above_hull_meV_per_atom": 0, "magnetic_order_without_4f_moments": "none"}, "notes_on_the_results": {"notes": ["ε∞ is 7.27 and ε₀ is 18.5, and 1/ε∞ − 1/ε₀, as a mean over directions, is 0.0833. The longitudinal polar modes that screen most lie between 34 and 40 meV.", "Electrons, at Γ: the conductivity mass is 0.39, and α uses ⟨√m⟩² = 0.39. Summed over the polar modes, α is 1.02, and with a mean phonon of 36 meV the length √(ħ/2mω) is 16.6 Å. The polaron is bound by 36.8 meV, and its mass is 0.46.", "Holes, at Γ: the conductivity mass is 0.72, and α uses ⟨√m⟩² = 0.79, over 2 bands. Summed over the polar modes, α is 1.45, and with a mean phonon of 36 meV the length √(ħ/2mω) is 11.6 Å. The polaron is bound by 52.8 meV, and its mass is 0.97. With the band's anisotropy, the coupling is taken to add to the polaron's mass as α = 1.61 would in a round band. By direction and band, the masses run from about 0.26 to 2.0 or more, so one mass stands for them only roughly. None of these numbers for the holes counts as a value, since in r²SCAN another valley at a point near k = (0.41, 0, 0), or a flat stretch of the band, lies within 0.05 eV of their edge, and the model leaves that out.", "With so narrow a calculated gap, ε∞ and a light band's mass can be far off, and the polarons' values with them.", "The remaining notes are on the crystal's structure and ground state.", "Learned potentials relaxed some other structures of this formula and put them higher, and DFT didn't calculate them, so one may still be lower.", "At its size, the gap in r²SCAN is typically 20 to 40% too narrow, by our tests, and can be under half the real one."]}, "run_times": {"this_property": ["Our DFT code, r²SCAN DFPT Γ-point phonons, permittivity and Born charges with their ground state (20 atoms, 48 k-points, 288-point k-mesh for the field's response in a reduced basis): 16 min on 16 vCPUs (Intel Xeon).", "Our DFT code, r²SCAN single point with band energies, 2 runs (20 atoms, 24 k-points): 8 s (bands at 22 k-points) and 19 s (bands at 56 k-points) on 16 vCPUs (Intel Xeon).", "Our DFT code, r²SCAN single point with band energies (20 atoms, 24 k-points, bands at 15 k-points): 23 s on 4 vCPUs (Intel Xeon).", "Together these used 4.3 vCPU-hours."]}}